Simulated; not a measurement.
{"fragment": "HCOO", "formula": "CHO2", "face": "W(110)", "about": "Part of a network of reactions for the thermal atomic layer deposition of W on itself. The slab was cut from the crystal at rev-vdW-DF2's lattice (a = 3.172 Å), and is 6.7 Å thick, with its lowest 50% of atoms held. In rev-vdW-DF2's tests of this slab with Cl, CO and an adatom, a finer k-mesh than the energies' moved an energy of adsorption by up to 0.04 eV (2.1%), a wider cell (where the site was the same) by 0.010 eV (0.5%), and more held layers by 0.02 eV (0.8%), where the percentages are of those energies' mean size.", "method": "Plane-wave PAW DFT. rev-vdW-DF2 made the structures and vibrations, from starts that learned potentials proposed, and r²SCAN+rVV10, optB88-vdW and RPBE are single points on those structures. optB88-vdW is close kin to rev-vdW-DF2, so their agreement shows little, and RPBE has no dispersion, so it binds large fragments too weakly. A star marks what is adsorbed. Each fragment is alone in its cell on a clean face, where a film that grows is crowded and rough. Energies are electronic, with no zero-point energy unless they say so. The slab is W64, with its lowest 32 atoms held, in a cell of 1.14 nm² by 25 Å, with a dipole correction. Its k-mesh is 3×3 for structures and 3×3 for energies, which are extrapolated from a Gaussian smearing of 0.2 eV. Each energy had a search for lower electronic states. rev-vdW-DF2's also tested for a magnet, and the other methods have spin only where it found one. Free molecules and solids were relaxed in rev-vdW-DF2 too, in cells and meshes of their own, and each method has one cutoff for them and the slab. Atoms count as bonded within 1.22 times the sum of their covalent radii plus 0.1 Å, and hollows of different stacking aren't told apart. Wavenumbers are with the slab held still, so by the reduced mass the stretch of a bond to one of its atoms is too low, by up to about half where that atom is much the lighter.", "search": "The learned potential PET-MAD relaxed 112 starts, which were made by docking it at random sites. It then tried 64 changes to the lowest. Another learned potential relaxed 144 more starts. DFT relaxed 5 of the proposed structures.", "known_errors": ["Against 9 binding energies of H, O and small molecules on Ru, Rh and Ir, derived from measurements, the mean absolute error was 0.33 eV (29% of the mean size) in rev-vdW-DF2, 0.49 (43%) in r²SCAN+rVV10, 0.33 (29%) in optB88-vdW and 0.29 (25%) in RPBE. In rev-vdW-DF2, all of them were too strong. RPBE's error is mostly that of NH₃ and two alkanes, which it binds too weakly or not at all. In rev-vdW-DF2, 7 differences between them of over 0.2 eV (0.61 on average) were 25% off, and 100% had the right sign. So rev-vdW-DF2 missed our pass mark (0.2 eV and 25%, with differences under 50% off and 85% right in sign). Trends between faces are barely tested. No measured case had a halogen, a precursor or a large ligand, or was on Mo or a compound.", "A random 75 early fragments were searched again, about three times as hard and from another seed. In rev-vdW-DF2 that found a state over 0.1 eV lower (3% of a mean formation energy) in 6 of them, by at most 0.8 eV. The larger ones among them had had about 50 to 65 starts on PET-MAD, where later ones have 112."], "first_starts_that_became_something_else_on_PET-MAD": {"HCO* + O*": 2}, "formation_energy_eV": {"reaction": "2 H2O(g) + CH4(g) → HCOO* + 3.5 H2(g)", "rev-vdW-DF2": -0.2, "r²SCAN+rVV10": -0.21, "optB88-vdW": -0.29, "RPBE": 0.98, "range": "1.27 eV, 302% of their mean size (0.09 eV without RPBE)", "signs": "differ, but only by RPBE's"}, "in_rev-vdW-DF2": {"bonded": "O to 2 W (×2); C to 2 W", "bonds_to_the_slab_Å": {"O1–W(s)": [2.06, 2.19], "C2–W(s)": [2.23, 2.66], "O4–W(s)": [2.06, 2.19]}, "own_bonds_Å": {"O1–C2": 1.45, "C2–H3": 1.1, "C2–O4": 1.45}, "bader_charge_e": -1.55, "bader_charges_e": {"O1": -1.06, "C2": 0.5, "H3": 0.06, "O4": -1.06}, "work_function_eV": {"clean": 5.02, "with_it": 4.92}, "d_band_centre_of_the_bonded_atoms_when_clean_eV": 0.0, "largest_move_of_a_slab_atom_Å": 0.16, "wavenumbers_cm-1": "150 234 298 424 430 480 670 766 852 1121 1197 2952", "poses_and_their_eV_above_it_on_the_structures_mesh": [["O to 2 W (×2); C to 2 W", 0.0], ["O to 2 W (×2); C to 2 W", 0.05], ["O to 1 W (×2)", 0.13], ["O to 2 W; C to 3 W; O to 1 W", 0.18]], "structure_Å": "O1 0.00 0.00 1.64; C2 -1.44 -0.11 1.83; H3 -1.66 -0.42 2.86; O4 -1.81 1.28 1.64; W(s) 0.66 -1.14 0.06; W(s) -0.26 1.56 0.13; W(s) -2.21 -1.19 0.05; W(s) -3.11 1.52 0.06"}, "run_times": ["a search for a fragment's poses with the learned potential PET-MAD (68 atoms): 204 s on 16 vCPUs (AMD EPYC).", "relaxations with a learned potential, and not DFT (68 atoms): 19 s on one shared H100.", "rev-vdW-DF2 relaxation of a slab, 6 runs (64 to 68 atoms): 78 to 544 s each on 16 vCPUs (Intel Xeon).", "rev-vdW-DF2 single point on a slab, with a search for lower electronic states, 3 runs (64 to 68 atoms): 122 to 727 s each on 16 vCPUs (AMD EPYC, Intel Xeon).", "r²SCAN+rVV10 single point on a slab, with a search for lower electronic states, 2 runs (64 to 68 atoms): 150 to 151 s each on 16 vCPUs (AMD EPYC).", "optB88-vdW single point on a slab, with a search for lower electronic states, 2 runs (64 to 68 atoms): 45 to 66 s each on 16 vCPUs (AMD EPYC).", "RPBE single point on a slab, with a search for lower electronic states, 2 runs (64 to 68 atoms): 29 to 125 s each on 16 vCPUs (AMD EPYC, Intel Xeon).", "rev-vdW-DF2 force constants of an adsorbate by finite differences in the DFT code (68 atoms): 1,080 s on 16 vCPUs (AMD EPYC)."]}